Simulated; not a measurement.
{"formula": "SrCu2Ga5", "space_group": "Immm", "property": "electric field gradients and quadrupole couplings", "method": {"name": "r²SCAN", "program": "dft", "known_error": "In our tests on 74 crystals, 83 quadrupole couplings of various elements lay typically 10% from the measured ones, and within 25% four times in five, though small ones can be far off."}, "notes": ["The gradients are for atoms at rest. Vzz is the tensor's principal value of largest size. A coupling is the size of eQVzz/h, for the isotope's tabulated quadrupole moment Q (Stone, IAEA, INDC(NDS)-0833, 2021). A site's number counts its element's sites in the structure's order."], "caution": "Some of these results are doubtful; see the notes after them.", "values": {"sites": {"Sr": {"Vzz_1e21_V_per_m2": 2.61, "asymmetry": 0.42, "isotope": "87Sr", "quadrupole_coupling_size_MHz": 19.2, "highest_NQR_line_MHz": 3.16}, "Cu": {"Vzz_1e21_V_per_m2": 1.11, "asymmetry": 0.31, "Vzz_axis": "along a", "isotope": "63Cu", "quadrupole_coupling_size_MHz": 5.92, "highest_NQR_line_MHz": 3.01}, "Ga1": {"Vzz_1e21_V_per_m2": -7.97, "asymmetry": 0.37, "isotope": "69Ga", "quadrupole_coupling_size_MHz": 32.9, "highest_NQR_line_MHz": 16.8}, "Ga2": {"Vzz_1e21_V_per_m2": -5.97, "asymmetry": 0.38, "isotope": "69Ga", "quadrupole_coupling_size_MHz": 24.7, "highest_NQR_line_MHz": 12.6}}}, "structure": {"cell": {"a": 4.059, "b": 7.093, "c": 9.868}, "sites": [["Sr", "2a", 0, 0, 0], ["Cu", "4j", 0.5, 0, 0.2592], ["Ga", "2d", 0.5, 0, 0.5], ["Ga", "8l", 0, 0.1895, 0.3491]], "relaxed_in": "r²SCAN", "starting_structure": "a calculated one from the Open Quantum Materials Database"}, "ground_state": {"method": "r²SCAN", "program": "dft", "energy_above_hull_meV_per_atom": 43, "magnetic_order": "none"}, "notes_on_the_results": {"notes": ["By Löwdin's projections, Cu's d orbitals hold 9.69 electrons, and dxy + dx²−y² − (dxz + dyz)/2 − dz² is 0.00, with z along the axis of Vzz. These counts move charge from anions to cations, so they compare only between sites with like neighbours, and to about 0.03 electron. A positive imbalance makes Vzz more positive, but uneven p orbitals, which aren't counted, often outweigh it.", "At Sr, Ga1 and Ga2, a coarser mesh of k-points may change the gradient by up to a quarter, or by 0.04 × 10²¹ V/m² where it is small."]}, "run_times": {"this_property": ["r²SCAN single point with electric field gradients, 2 runs (8 atoms): 11 s (1,536 k-points) and 21 s (2,880 k-points) on 16 vCPUs (AMD EPYC).", "r²SCAN single point (8 atoms, 640 k-points): 26 s on 4 vCPUs (AMD EPYC).", "Together these used 10 vCPU-minutes."]}}